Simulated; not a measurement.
{"formula": "BaZrGe3O9", "space_group": "P-6c2", "property": "electronic permittivity and Born charges", "method": {"name": "HSE06 perturbation theory, with the ions held, on the structure from r²SCAN", "program": "dft", "known_error": "In our tests of HSE06 on 19 crystals without moments, the electronic permittivity was typically 2% from the measured one, and at worst 35% too low."}, "notes": ["The indices and the reflectance, at normal incidence, hold well below the gap and above the vibrations, and the polarisability is by Clausius and Mossotti's relation. A single permittivity is a mean over directions, and the single index and the reflectance follow from the mean electronic permittivity. The principal indices are listed lowest first, and the birefringence is their spread.", "Tensors have x along a and y in the plane of a and b, and a Born tensor is that of the atom at its site's listed position, with a row for each direction of the field. An element's sites are numbered in the structure's order.", "The structure's stability wasn't tested in HSE06.", "The remaining notes are on the crystal's structure and ground state.", "The gap in r²SCAN is typically 20 to 30% too narrow, by our tests."], "values": {"electronic_permittivity": 2.97, "refractive_index": 1.72, "principal_refractive_indices": [1.717, 1.717, 1.739], "birefringence": 0.022, "reflectance_below_the_gap": 0.071, "electronic_polarisability_Å3_per_formula_unit": 20.8, "electronic_permittivity_tensor": [[2.95, 0, 0], [0, 2.95, 0], [0, 0, 3.02]], "born_charges_e": [{"site": "Ba", "mean": 2.72, "tensor": [[2.94, 0, 0], [0, 2.94, 0], [0, 0, 2.28]]}, {"site": "Zr", "mean": 5.23, "tensor": [[4.92, 0, 0], [0, 4.92, 0], [0, 0, 5.87]]}, {"site": "Ge", "mean": 3.42, "tensor": [[2.95, -0.01, 0], [0.35, 3.87, 0], [0, 0, 3.44]]}, {"site": "O1", "mean": -1.82, "tensor": [[-1.44, 0.47, 0], [0.35, -2.89, 0], [0, 0, -1.14]]}, {"site": "O2", "mean": -2.13, "tensor": [[-1.74, -0.41, 0.83], [-0.41, -2.13, 0.51], [0.83, 0.63, -2.51]]}]}, "structure": {"cell": {"a": 6.947, "c": 10.492}, "sites": [["Ba", "2a", 0, 0, 0], ["Zr", "2c", "1/3", "2/3", 0], ["Ge", "6k", 0.4386, 0.0428, 0.25], ["O", "6k", 0.4021, 0.2772, 0.25], ["O", "12l", 0.0979, 0.4059, 0.1118]], "relaxed_in": "r²SCAN", "starting_structure": "a calculated one from the Open Quantum Materials Database"}, "ground_state": {"method": "r²SCAN", "program": "dft", "energy_above_hull_meV_per_atom": 12, "magnetic_order": "none"}, "run_times": {"this_property": ["HSE06 single point (28 atoms, 18 k-points): 45 s on 16 vCPUs (Intel Xeon).", "HSE06 DFPT permittivity and Born charges with their ground state (28 atoms, 18 k-points, further k-points of its own for the field's response): 1.9 min on 32 vCPUs (Intel Xeon).", "Together these used 73 vCPU-minutes."]}}